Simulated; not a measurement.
{"formula": "Ca4ScNb3N8", "space_group": "R-3m", "property": "plasma frequency and Fermi velocity", "method": {"name": "r²SCAN", "program": "The DFT code and BoltzTraP2 26.3.1", "known_error": "In our tests on 28 metals, its plasma frequencies missed the measured ones by 13% in the median and were mostly too high, most of all in the magnets Fe and FeSn, at 1.7 and 2.6 times the measured."}, "notes": ["BoltzTraP2 interpolated the bands from 146 irreducible k-points. The sums over the Fermi surface are at 300 K, without spin–orbit coupling. The plasma frequency is Drude's, unscreened. All electrons are taken to have one mean free path λ, which isn't calculated. Correlations that make electrons heavier are left out."], "values": {"plasma_frequency_eV": 3.9, "rms_fermi_velocity_1e5_m_per_s": 5.72, "resistivity_times_mean_free_path_1e-16_ohm_m2": 19.3, "lowest_plasma_frequency_eV": 3.39, "highest_plasma_frequency_eV": 4.13, "resistivity_times_mean_free_path_along_best_axis_1e-16_ohm_m2": 17.7, "resistivity_times_mean_free_path_along_worst_axis_1e-16_ohm_m2": 23.6}, "structure": {"cell": {"a": 6.398, "c": 16.588}, "sites": [["Ca", "3a", 0, 0, 0], ["Ca", "9e", 0.5, 0, 0], ["Sc", "3b", 0, 0, 0.5], ["Nb", "9d", 0.5, 0, 0.5], ["N", "6c", 0, 0, 0.2383], ["N", "18h", 0.1617, 0.8383, 0.0962]], "relaxed_in": "r²SCAN", "starting_structure": "a calculated one from the Alexandria database"}, "ground_state": {"method": "r²SCAN", "program": "dft", "energy_above_hull_meV_per_atom": 39, "magnetic_order": "none"}, "notes_on_the_results": {"notes": ["The plasma frequency is 4.13 eV in the ab plane and 3.39 along c, with a root mean square of 3.90. On their own k-mesh, these sums have 0.22 states per eV and atom at the Fermi level.", "The resistivity times λ is 17.7 × 10⁻¹⁶ Ω m² in the ab plane and 23.6 along c, with a harmonic mean of 19.3."]}, "run_times": {"this_property": ["r²SCAN single point with band energies, 3 runs (16 atoms, 6×6×6 k-mesh): from 10 s (bands at 49 k-points) to 19 s (bands at 320 k-points) on 16 vCPUs (AMD EPYC), summing to 40 s.", "BoltzTraP2, band interpolation and Boltzmann transport, 2 runs (16 atoms, 3 bands): 3 s (146 irreducible k-points) and 4 s (49 irreducible k-points) on 4 vCPUs (AMD EPYC).", "Together these used 11 vCPU-minutes."]}}